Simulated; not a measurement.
{"conductor": "Al (fcc)", "boundary": "Σ33 (714)[11-2] symmetric tilt boundary", "disorientation_deg": 33.6, "series": ["The resistance of grain boundaries in Al (fcc): symmetric tilt about [11-2]", "The resistance of the Σ33 (714)[11-2] symmetric tilt boundary in cubic conductors"], "method": "Landauer transmission at zero bias between two semi-infinite perfect crystals, from plane-wave PAW DFT in our DFT code, in r²SCAN, PBEsol and LAK (the meta-GGA of Lebeda, Aschebrock and Kümmel), all on one structure. The junction's potential comes from a slab of 201 atoms, with about 15 Å or more of each crystal, k-points that span 38 Å or more, a Gaussian smearing of 0.1 eV and no search for lower electronic states. Each crystal's potential comes from a bulk run of its own. The plane waves fade out smoothly around 300 eV in r²SCAN, 300 eV in PBEsol and 570 eV in LAK. The conductance per area, G, is averaged over the electrons' energies at 300 K, with the atoms at rest, and is summed over 607 inequivalent k-points in r²SCAN, which the program refined. With G₁ and G₂ the perfect crystals' ballistic conductances, the specific resistance is 1/G − (1/G₁ + 1/G₂)/2, a formula that takes the arriving electrons' directions to be randomised. 1 fΩ m² is 10⁻¹⁵ Ω m². In r²SCAN, PBEsol and LAK we left out the program's second self-consistent run, at 300 K and on refined k-points.", "structure_found_by": "The clean boundary is flat, ordered and at 0 K. 682 trials on interatomic potentials, ranked by the learned potential PET-MAD, proposed its forms. r²SCAN relaxed the best in a periodic bicrystal, whose boundaries are about 14 Å apart, and this is the lowest that ended soundly, or the simplest that ties with it. It was then set between two perfect crystals at r²SCAN's lattice, which were held at the offset of that bicrystal's grains, and r²SCAN relaxed the 20 Å between them again, in a slab with about 7 Å or more of each.", "tests": "On 15 ordered grain boundaries in 11 conductors, 25 Å of each crystal in the slab changed the resistance by at most 0.5%. Relaxing a region about 10 Å thicker around each of those boundaries changed its resistance by at most 2%. As a second code, SIESTA with TBtrans repeated 200 of our smaller ordered boundaries in PBEsol, on the same structures and by the same formula. Of those, 95 had a guest, and 183 were drawn at random. It gave no result on 2 more. Our DFT code's whole resistance differed from SIESTA's by a median 1.3%, and by at most 20%.", "lab_check": "This method missed its lab check. As a share of what measured polycrystals show for each boundary crossed, which is itself uncertain by up to twofold, the median resistance of clean coincidence boundaries was about 90% in Al, 20% in Cu and 20% in Ni. Against less certain measurements it was about 50% in Au and 80% in Mo. Aluminium's coherent twin resisted 9 times as much as in its one measurement, in each of two programs. Earlier studies by this method missed too, as real boundaries in bulk metals resisted more than the calculated ones.", "results": {"r²SCAN": {"specific_resistance_fOhm_m2": 0.389, "conductance_per_fOhm_m2": 0.9074, "perfect_crystal's_ballistic_conductance_per_fOhm_m2": 1.4, "percent_of_channels_reflected": 35.3, "program's_estimate_of_the_k_sum's_error_in_the_conductance_percent": 0.7}, "PBEsol": {"specific_resistance_fOhm_m2": 0.347, "conductance_per_fOhm_m2": 0.9795, "perfect_crystal's_ballistic_conductance_per_fOhm_m2": 1.48, "percent_of_channels_reflected": 34.0, "program's_estimate_of_the_k_sum's_error_in_the_conductance_percent": 0.7}, "LAK": {"specific_resistance_fOhm_m2": 0.399, "conductance_per_fOhm_m2": 0.8876, "perfect_crystal's_ballistic_conductance_per_fOhm_m2": 1.37, "percent_of_channels_reflected": 35.4, "program's_estimate_of_the_k_sum's_error_in_the_conductance_percent": 0.8}}, "range_across_methods_as_percent_of_their_mean": 13.7, "resistivity_that_one_such_boundary_across_a_line_every_10_nm_would_add_uOhm_cm": {"r²SCAN": 3.89, "PBEsol": 3.47, "LAK": 3.99}, "copper_calculated_likewise": {"boundary": "Σ33 (714)[11-2] symmetric tilt boundary", "specific_resistance_fOhm_m2": {"r²SCAN": 0.128, "PBEsol": 0.127, "LAK": 0.133}, "this_boundary's_over_that": {"r²SCAN": 3.0, "PBEsol": 2.7, "LAK": 3.0}}, "the_boundary": {"about": "In r²SCAN, for the clean boundary in the periodic bicrystal. A bond joins atoms within 3.41 Å. An atom is disturbed if its neighbours lie, as a root mean square, over a tenth of the shortest bond from their places in either grain.", "lattice_constants_A": [3.995, 3.995, 3.995], "energy_J_m2": 0.672, "excess_volume_A3_per_A2": 0.42, "repeat's_area_A2": 64.8, "the_boundary's_plane_is": "a mirror", "disturbed_atoms_per_nm2": 26.2, "net_bonds_missing_per_nm2": 12.3, "shortest_distances_A": {"bicrystal": {"Al–Al": 2.51}, "bulk": {"Al–Al": 2.82}}}, "its_electrons": {"method": "r²SCAN", "percent_reflected_at_0.15_eV_below_the_Fermi_level_at_it_and_0.15_eV_above": [34, 35, 35]}, "structure": {"repeat_in_the_plane_A": [[4.8924, 0.0, 0.0], [0.0, 13.2488, 0.0]], "lower_crystal": {"fills_the_heights_below_A": 3.775, "vectors_A": [[4.8924, 0.0, 0.0], [0.0, 13.2488, 0.0], [0.8154, -4.8177, 0.2459]], "atoms_A": [["Al", 0.0, 0.0, 6.848]]}, "atoms_between_A": [["Al", -0.007, 4.821, 3.9], ["Al", 0.805, 0.001, 4.154], ["Al", 1.623, 8.445, 4.403], ["Al", 2.43, 3.615, 4.634], ["Al", 3.243, 12.048, 4.896], ["Al", 4.06, 7.243, 5.135], ["Al", -0.026, 2.41, 5.373], ["Al", 0.796, 10.858, 5.635], ["Al", 1.607, 6.04, 5.858], ["Al", 2.414, 1.201, 6.12], ["Al", 3.237, 9.655, 6.382], ["Al", 4.042, 4.832, 6.604], ["Al", -0.036, 0.012, 6.871], ["Al", 0.796, 8.46, 7.098], ["Al", 1.595, 3.612, 7.311], ["Al", 2.412, 12.052, 7.633], ["Al", 3.224, 7.254, 7.857], ["Al", 4.018, 2.411, 8.079], ["Al", -0.023, 10.867, 8.346], ["Al", 0.787, 6.041, 8.52], ["Al", 1.576, 1.182, 8.839], ["Al", 2.422, 9.668, 9.124], ["Al", 3.203, 4.831, 9.308], ["Al", 4.042, 0.01, 9.598], ["Al", -0.018, 8.475, 9.775], ["Al", 0.779, 3.603, 9.944], ["Al", 1.613, 12.046, 10.396], ["Al", 2.383, 7.254, 10.578], ["Al", 3.146, 2.388, 10.786], ["Al", 4.089, 10.905, 11.094], ["Al", -0.021, 6.055, 11.156], ["Al", 0.774, 1.135, 11.635], ["Al", 1.576, 9.686, 11.908], ["Al", 2.322, 4.879, 12.075], ["Al", 3.234, 0.059, 12.352], ["Al", 4.063, 8.447, 12.385], ["Al", 4.806, 3.591, 12.444], ["Al", 0.818, 12.272, 13.697], ["Al", 1.674, 7.404, 13.697], ["Al", 2.323, 2.481, 13.697], ["Al", 3.306, 10.841, 13.697], ["Al", 4.177, 6.011, 13.697], ["Al", 4.806, 3.591, 14.949], ["Al", 4.063, 8.447, 15.008], ["Al", 3.234, 0.059, 15.042], ["Al", 2.322, 4.879, 15.318], ["Al", 1.576, 9.686, 15.485], ["Al", 0.774, 1.135, 15.758], ["Al", -0.021, 6.055, 16.237], ["Al", 4.089, 10.905, 16.299], ["Al", 3.146, 2.388, 16.607], ["Al", 2.383, 7.254, 16.815], ["Al", 1.613, 12.046, 16.997], ["Al", 0.779, 3.603, 17.449], ["Al", -0.018, 8.475, 17.618], ["Al", 4.042, 0.01, 17.795], ["Al", 3.203, 4.831, 18.085], ["Al", 2.422, 9.668, 18.27], ["Al", 1.576, 1.182, 18.555], ["Al", 0.787, 6.041, 18.873], ["Al", -0.023, 10.867, 19.047], ["Al", 4.018, 2.411, 19.314], ["Al", 3.224, 7.254, 19.536], ["Al", 2.412, 12.052, 19.76], ["Al", 1.595, 3.612, 20.082], ["Al", 0.796, 8.46, 20.295], ["Al", -0.036, 0.012, 20.522], ["Al", 4.042, 4.832, 20.789], ["Al", 3.237, 9.655, 21.011], ["Al", 2.414, 1.201, 21.273], ["Al", 1.607, 6.04, 21.535], ["Al", 0.796, 10.858, 21.758], ["Al", -0.026, 2.41, 22.02], ["Al", 4.06, 7.243, 22.259], ["Al", 3.243, 12.048, 22.497], ["Al", 2.43, 3.615, 22.76], ["Al", 1.623, 8.445, 22.991], ["Al", 0.805, 0.001, 23.239], ["Al", -0.007, 4.821, 23.493]], "upper_crystal": {"fills_the_heights_above_A": 23.618, "vectors_A": [[-4.8924, 0.0, 0.0], [0.0, -13.2488, 0.0], [-0.8154, 4.8177, 0.2459]], "atoms_A": [["Al", 0.0, 0.0, 20.545]]}}, "run_times": ["r²SCAN relaxation between two leads, in our DFT code (135 atoms): 12 s on one H100.", "r²SCAN transmission in our DFT code (201 atoms): 98 s on one H100.", "PBEsol transmission in our DFT code (201 atoms): 100 s on one H100.", "LAK transmission in our DFT code (201 atoms): 140 s on one H100."]}